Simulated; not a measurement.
{"formula": "SrCuIn", "space_group": "C2/m", "property": "Bader charges", "method": {"name": "r²SCAN, with Bader's analysis of the density", "program": "our DFT code", "known_error": "In our tests on over 100 crystals, our DFT code's and VASP's mean charges of an element differed by 0.01 e in the median, and by about 0.3 e at most, in perchlorates, where our DFT code's match a calculation with all the electrons."}, "notes": ["A Bader charge is not an oxidation state: in a salt it's usually smaller, and in an alloy it also counts how the atoms share the space.", "Our own script averages the atoms' charges, and gives any maximum of the density on a bond between two like atoms of a non-metal or metalloid to those atoms.", "Electrons between the atoms, as in an electride, count as an atom's unless the density has a maximum there."], "caution": "The crystal's structure or ground state is in some doubt; see the notes after the results.", "values": {"mean_charges_e": {"Sr": 1.33, "Cu": -0.75, "In": -0.57}, "mean_basin_volumes_Å3": {"Sr": 21.1, "Cu": 23.1, "In": 32.5}}, "structure": {"cell": {"a": 11.384, "b": 4.408, "c": 7.538, "beta": 125.88}, "sites": [["Sr", "4i", 0.0723, 0, 0.3125], ["Cu", "4i", 0.3739, 0, 0.3203], ["In", "4i", 0.2928, 0, 0.8973]], "relaxed_in": "r²SCAN", "starting_structure": "a calculated one from the Alexandria database"}, "ground_state": {"method": "r²SCAN", "program": "our DFT code", "energy_above_hull_meV_per_atom": 74, "magnetic_order": "none"}, "notes_on_the_results": {"notes": ["The remaining notes are on the crystal's structure and ground state.", "Another structure of this formula, one built by analogy with a form of SrAuIn, in space group Pnma, lies 7 meV per atom below the crystal."]}, "run_times": {"this_property": ["Our DFT code, r²SCAN single point with Bader charges (6 atoms, 648 k-points): 31 s on 4 vCPUs (AMD EPYC)."]}}